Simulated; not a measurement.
{"formula": "KCo(SO4)2", "space_group": "P-1", "property": "effective masses", "method": {"name": "r²SCAN+U without spin–orbit coupling or phonons, as the bare bands' conductivity masses, averaged over each edge's carriers at 300 K", "program": "The DFT code and BoltzTraP2 26.3.1"}, "notes": ["A carrier's mass is the harmonic mean over directions.", "The distance to the next band is the least at one k-point, among the states within 0.1 eV of the edge.", "The moments are held in their order, which a real crystal may have lost at 300 K. Another order, even of nearly the same energy, can halve or double a heavy mass.", "Values are capped at 50 mₑ. A heavier mass is only rough, and the interpolation's noise can make it far too light.", "These masses can depend strongly on the U, and with the same U two codes differed by a quarter in one of our tests. Real carriers in such a crystal may hop as small polarons, which are left out.", "The remaining notes are on the crystal's structure and ground state.", "In our tests on oxides, the gap in r²SCAN with a U missed measured ones by 0.5 eV on average, and was about as often too wide as too narrow.", "r²SCAN+U can choose the wrong magnetic order, or give one to a crystal that really has none.", "With a U, an order of the d orbitals can distort a crystal far more than it really does."], "caution": "Some of these results are doubtful; see the notes after them.", "values": {"electron_mass_mₑ": "over 50", "electron_masses_by_direction_mₑ": {"at 9° from [110]": 31, "at 9° from [1−10]": "over 50", "along c": "over 50"}, "electron_density_of_states_mass_mₑ": 21, "effective_density_of_conduction_states_at_300_K_per_cm3": 2.4e+21, "distance_to_the_next_conduction_band_of_its_spin_eV": 0.17, "hole_mass_mₑ": 6.2, "hole_masses_by_direction_mₑ": {"at 29° from the normal to the bc plane": 4.6, "at 11° from [1−1−1]": 6.4, "at 8° from b": 8.9}, "hole_density_of_states_mass_mₑ": 9.3, "effective_density_of_valence_states_at_300_K_per_cm3": 7.1e+20, "distance_to_the_next_valence_band_of_its_spin_eV": 0.0}, "structure": {"cell": {"a": 4.757, "b": 4.781, "c": 8.019, "alpha": 89.24, "beta": 88.94, "gamma": 60.63}, "sites": [["K", "1a", 0, 0, 0], ["Co", "1b", 0, 0, 0.5], ["S", "2i", 0.3308, 0.3392, 0.2885], ["O", "2i", 0.0559, 0.6457, 0.3484], ["O", "2i", 0.29, 0.0658, 0.3551], ["O", "2i", 0.3328, 0.3312, 0.1076], ["O", "2i", 0.3616, 0.6977, 0.6503]], "relaxed_in": "r²SCAN+U (U = 2.3 eV on Co)", "starting_structure": "a calculated one from the Alexandria database"}, "ground_state": {"method": "r²SCAN+U", "program": "dft", "energy_above_hull_meV_per_atom": 8, "magnetic_order": "antiferromagnetic", "kind_of_order_is_decided_in_this_method": false}, "notes_on_the_results": {"notes": ["Electrons: 31.1 mₑ at 9° from [110], 80 at 9° from [1−10] and 3900 along c, with a harmonic mean of 67. Their density-of-states mass, with all bands and valleys, is 20.8 mₑ. At the edge's own wavevector, the next band of its spin lies 0.25 eV higher. Among the states within 0.1 eV of the edge, that vertical distance falls to about 0.17 eV.", "The gap of these bands, 1.41 eV, is well under HSE06's, 2.70, but HSE06 can overstate the gaps of such compounds, so either may be the nearer.", "The magnetic cell is twice as large as the crystal's primitive cell. That folds the bands, so the next band can be the same one, brought from another wavevector.", "The remaining notes are on the crystal's structure and ground state.", "The crystal's relaxation began in space group P-3 with 12 atoms in the primitive cell, and didn't keep that symmetry."], "on_the_method": {"known_error": "We have no test on magnets or on bands as narrow as its electrons' and holes', whose masses depend strongly on the functional and the U, and whose real carriers often hop as small polarons."}}, "run_times": {"this_property": ["r²SCAN+U single point with band energies, 5 runs (24 atoms, 128 k-points, spin-polarised): from 25 s (bands at 101 k-points) to 2.2 min (bands at 320 k-points) on 16 vCPUs, summing to 4.9 min.", "BoltzTraP2, band interpolation and Boltzmann transport (24 atoms, 20 bands, 409 irreducible k-points): 17 s on 4 vCPUs (AMD EPYC).", "Together these used 79 vCPU-minutes."]}}